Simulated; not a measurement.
{"formula": "RuSiP3O11", "space_group": "R-3c", "property": "lattice thermal conductivity", "of": {"temperature_K": 300}, "method": {"name": "the phonons' Boltzmann equation with three-phonon, four-phonon and isotope scattering but none by spins, and wave-like tunnelling between branches, on forces from r²SCAN", "program": "The DFT code, phono3py 4.13 and FourPhonon 1.3, with our own scripts for the force constants", "known_error": "In our test of r²SCAN near 300 K on 44 crystals that are bonded in three dimensions, it lay typically 13% above single crystals' measured values and 50% above polycrystals', and one in ten was off by a factor of 2. None of those was a metal or a magnet, or held hydrogen."}, "notes": ["The crystal is taken as perfectly ordered, and any mixing of its elements on one kind of site, as in a solid solution, would usually lower the conductivity, and greatly if their masses differ widely.", "The conductivity is a mean over directions, for the perfect lattice as it is at 0 K, whether or not that survives to this temperature.", "The force constants were fitted to the forces in 24 randomly displaced supercells, with Born charges found by perturbation theory with PBEsol+U, on the crystal as relaxed in that, with a U of 3.5 eV on Ru.", "The forces are those of the antiferromagnetic state that was calculated, at 0 K. Heat that the spins carry is left out, and so is their scattering of phonons. That scattering would lower the lattice's part, above all where the spins are disordered. In our test at 300 K, MnF₂, MnO and MnTe, and NiO and Fe₂O₃ with a U, came out at 0.7 to 1.4 times their measured conductivities, but Cr₂O₃ at 3.4 times.", "The strongest bonds set the cubic forces' share, which says little of a loosely held atom.", "The carriers' medians are weighted by the heat that each mode carries, and that of the free path needn't be the product of the other two. These medians follow whichever modes still carry the heat, so more scattering can raise them.", "Branches are counted from the lowest at each wavevector.", "The phonons' mesh has 75 wavevectors, and a listed mode's share of the heat is that of all its equivalent wavevectors together. The modes nearest Γ also stand for the longer waves that the mesh misses, so their shares, and those of the lowest frequencies, depend on the mesh.", "Tunnelling between branches is in the conductivity, and is left out of the shares of the heat and of the medians.", "The grains' walls are taken to scatter every phonon. The values by axis within one grain have the bulk crystal's tunnelling.", "An element's sites are numbered in the order in which the structure lists them.", "The heat capacity and the diffusivity too are the vibrations' alone.", "Wavevectors q are in the reciprocal axes of the conventional cell.", "The remaining notes are on the crystal's structure and ground state.", "r²SCAN can choose the wrong magnetic order, or give one to a crystal that really has none."], "caution": "The crystal's structure or ground state is in some doubt; see the notes after the results.", "structure": {"cell": {"a": 8.275, "c": 39.4}, "sites": [["Ru", "12c", 0, 0, 0.1588], ["Si", "12c", 0, 0, 0.04], ["P", "36f", 0.0012, 0.2956, 0.2865], ["O", "6b", 0, 0, 0], ["O", "18e", 0.2104, 0, 0.25], ["O", "36f", 0.0484, 0.2048, 0.5532], ["O", "36f", 0.0884, 0.2241, 0.8727], ["O", "36f", 0.096, 0.2315, 0.1891]], "relaxed_in": "r²SCAN", "starting_structure": "a calculated one from the Materials Project"}, "values": {"conductivity_W_per_m_K": 4.9, "conductivity_by_axis_W_per_m_K": {"a": 4.8, "b": 4.8, "c": 5.2}, "isotopically_pure_conductivity_W_per_m_K": 4.9, "conductivity_in_100_nm_grains_W_per_m_K": 3.3, "conductivity_by_axis_within_one_100_nm_grain_W_per_m_K": {"a": 3.2, "b": 3.2, "c": 3.6}, "frequency_below_which_heat_is_carried_in_100_nm_grains_cm-1": {"50%": 67, "90%": 215}, "percent_of_heat_by_the_lowest_three_branches_in_100_nm_grains": 47, "lattice_thermal_diffusivity_mm2_per_s": 2.4, "isochoric_heat_capacity_MJ_per_m3_K": 2.08, "heat_carriers": {"median_free_path_nm": 45, "median_speed_km_per_s": 3.4, "median_lifetime_ps": 15, "percent_of_heat_capacity_that_carries_half_the_heat": 0.61}, "frequency_below_which_heat_is_carried_cm-1": {"50%": 58, "90%": 160}, "percent_of_heat_by_frequency_cm-1": {"0 to 50": 34, "50 to 100": 46, "100 to 150": 8, "150 to 200": 5, "200 to 250": 1, "250 to 300": 1, "over 300": 4}, "percent_of_heat_by_branch": {"1": 19, "2": 25, "3": 14, "4": 5, "5": 13, "6": 2, "7 to 192": 23}, "modes_that_carry_the_most_heat": [{"branch": 3, "at": "q = (1/5, 0, 0)", "equivalent_wavevectors": 6, "frequency_cm-1": 50, "speed_km_per_s": 5.0, "lifetime_ps": 22, "percent_of_heat": 9.5}, {"branch": 2, "at": "q = (1/5, 0, 0)", "equivalent_wavevectors": 6, "frequency_cm-1": 32, "speed_km_per_s": 3.5, "lifetime_ps": 38, "percent_of_heat": 8.2}, {"branch": 5, "at": "q = (0, 0, 1)", "equivalent_wavevectors": 2, "frequency_cm-1": 59, "speed_km_per_s": 6.5, "lifetime_ps": 28, "percent_of_heat": 7.7}, {"branch": 1, "at": "q = (1/5, 0, 0)", "equivalent_wavevectors": 6, "frequency_cm-1": 30, "speed_km_per_s": 3.4, "lifetime_ps": 28, "percent_of_heat": 6.0}, {"branch": 2, "at": "q = (0, 1/5, 1)", "equivalent_wavevectors": 6, "frequency_cm-1": 46, "speed_km_per_s": 3.5, "lifetime_ps": 27, "percent_of_heat": 5.4}, {"branch": 1, "at": "q = (1/5, 0, 1)", "equivalent_wavevectors": 6, "frequency_cm-1": 43, "speed_km_per_s": 3.5, "lifetime_ps": 23, "percent_of_heat": 4.5}, {"branch": 1, "at": "q = (0, 1/5, 1)", "equivalent_wavevectors": 6, "frequency_cm-1": 38, "speed_km_per_s": 3.4, "lifetime_ps": 18, "percent_of_heat": 3.3}, {"branch": 2, "at": "q = (1/5, 0, 1)", "equivalent_wavevectors": 6, "frequency_cm-1": 44, "speed_km_per_s": 3.1, "lifetime_ps": 19, "percent_of_heat": 3.0}], "heat_capacity_weighted_anharmonic_linewidth_percent_of_frequency": 1.4, "cubic_forces_at_classical_thermal_displacements_percent_of_harmonic": 13, "four_phonon_percent_of_heat_carrying_phonons_scattering": 15, "tunnelling_percent_of_conductivity": 12}, "ground_state": {"method": "r²SCAN", "program": "dft", "energy_above_hull_meV_per_atom": 19, "magnetic_order": "antiferromagnetic", "kind_of_order_is_decided_in_this_method": false}, "notes_on_the_results": {"notes": ["The conductivity would be 16% higher without four-phonon scattering, and unchanged in the relaxation-time approximation.", "Our own correction for the longest sound waves, which phono3py's mesh samples poorly, gives 19% of the conductivity.", "Tunnelling isn't calculated again for the mean values without four-phonon scattering, with one isotope of each element and in grains, but is held at 0.60 W/(m K).", "By the fitted force constants, the lowest optical mode at Γ is 53 cm⁻¹, moving the atoms mostly perpendicular to c, with 51% of its kinetic energy on O (16% on O4 and 16% on O5), 30% on Ru and 17% on P; and the lowest mode of the waves that double the cell, at q = (0, 0, 3/2), is 35 cm⁻¹, moving the atoms mostly perpendicular to c, with 47% of its kinetic energy on O (17% on O5 and 14% on O4), 26% on Ru and 21% on P. Under 40 cm⁻¹ the fit can be off by tens of cm⁻¹, and can hide a weak instability.", "A separate calculation of its harmonic spectrum, by frozen waves, found no imaginary mode at its own wavevectors.", "The remaining notes are on the crystal's structure and ground state.", "The magnetic order is undecided, since the lowest states are too close to rank with confidence.", "Without a U, the gap in r²SCAN of a compound with moments on an open d shell can be several times too narrow.", "The ground state leaves out spin–orbit coupling, which is strong on Ru, and can change or remove the moments, and with them the order and any gap."]}, "run_times": {"this_property": ["Drawing of randomly displaced supercells: 7 s on 4 vCPUs (AMD EPYC).", "r²SCAN single point, 28 runs (spin-polarised): from 2.3 min (192 atoms, 4 k-points) to 16 min (320 atoms, 6 k-points) on 16 vCPUs (AMD EPYC), summing to 3.2 h.", "PBEsol+U single point, 3 runs (64 atoms, spin-polarised): from 15 s (16 k-points) to 38 s (64 k-points) on 16 vCPUs (AMD EPYC), summing to 70 s.", "PBEsol+U search for the lowest filling of the orbitals (64 atoms, 4 k-points, spin-polarised, light settings): 1.7 min on 16 vCPUs (AMD EPYC).", "PBEsol+U relaxation (64 atoms, 16 k-points, spin-polarised, 6 steps): 25 s on 16 vCPUs (AMD EPYC).", "PBEsol+U single point with band energies, 2 runs (64 atoms, 64 k-points, spin-polarised): 60 s (bands at 26 k-points) and 70 s (bands at 33 k-points) on 16 vCPUs (AMD EPYC).", "PBEsol+U DFPT permittivity and Born charges with their ground state (64 atoms, 25 k-points, 36-point k-mesh for the field's response in a reduced basis, spin-polarised): 13 min on 32 vCPUs (AMD EPYC).", "phono3py and FourPhonon, phonon Boltzmann transport with three-phonon scattering and randomly sampled four-phonon processes, after a fit of force constants to given forces (64 atoms, 75 three-phonon q-points): 7.7 min on 16 vCPUs (AMD EPYC).", "Together these used 62 vCPU-hours."]}}